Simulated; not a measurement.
{"property": "binding energies and charge levels of a defect pair", "host": "rutile SnO₂", "formula": "SnO2", "space_group": "P4_2/mnm", "defect": "N on a site of O next to an interstitial H", "symbol": "N_O–H_i", "method": "The defects' values and the gaps are calculated by DFT, and not measured. The main ones are the hybrid HSE06's, with PBE0's and r²SCAN's beside them where those were obtained. The program is the DFT code, a plane-wave PAW code, at 420 eV, with one mean-value k-point in each supercell. In every functional the cell is held at r²SCAN's lattice, and the host's sites and the distances between them are r²SCAN's. At each charge r²SCAN relaxed many starts in the small cell (sites, bonds made or broken, spins and random moves), and the best of those in the main cell. HSE06 then relaxed the best few at the charges that might be stable, with further starts where a carrier might settle on one atom. PBE0, whose gap is wider, relaxed HSE06's lowest states again. Charged cells have Kumagai and Oba's correction (Phys. Rev. B 89, 195205), by our own code, with the static permittivity. Band edges are the perfect crystal's in the same functional, a hybrid's from a coarse mesh plus r²SCAN's change to a fine one, and they aren't shifted to the measured gap. As a check of the size, r²SCAN's lowest structures were relaxed again in the large cell. There is no spin–orbit coupling, dispersion term or vibrational energy. Each run's spin is collinear and fixed. Open shells with no net spin were tried only on dangling bonds in a covalent crystal, or where some moments had turned over by themselves. Holes on separate anions were mostly tried only with parallel spins, so their net spin is undecided.", "known_error": "Against 60 measured levels of pairs, most of them in Si and none a deep one in an oxide, this method's HSE06 missed by 0.09 eV on average and by at most 0.42, so close levels or spins may be in the wrong order, and 14 of the 60 came out metastable or at or beyond a band's edge. Against 18 measured binding energies HSE06 missed by 0.21 eV on average and by at most 0.74, nearly always binding too strongly. Other functionals' values weren't checked against measurements. Levels in wide-gap oxides and nitrides are probably less sure, since they move with the share of exact exchange. The large cell moved about 95% of r²SCAN's levels and bindings by 0.09 eV or less, though it tends to move a layered host's further. Searching 61 defects again, with three times the random moves, found a lower state in HSE06 for 5 of them, by 0.2 to 0.5 eV, and at 7 of 183 stable charges.", "definitions": "The two parts are nearest neighbours of their kinds of site, and an interstitial lies beside its partner or on an atom beside it. A binding energy is the separate parts' energy less the pair's, so it's positive where they attract. At a fixed charge the parts share it in the cheapest way that their counted states allow, which may leave a hole (h⁺) or an electron (e⁻) to the crystal. At a given Fermi level each has its own stable charge, and electrons come and go at that level. A neutral defect is the lowest of its neutral state and its charged ones with their carriers given to the crystal, at the band's edge or self-trapped. Each charge has the lowest sites, shape and spin that were found for it, so a level may join states on unlike sites. Levels are thermodynamic. Stable charges, structures and unlabelled values are HSE06's. A level at or just beyond an edge is of a localised state, and may lie inside the real gap, above all where HSE06's is too narrow. Another functional's values are for the same charges, from its own valence band, and may lie outside its own gap. They're left out where no such state was obtained in it, or its lowest isn't counted. A state isn't counted if a carrier has over 30% of its weight spread on the far half of the atoms, so shallow, hydrogen-like levels are missing, and such a donor or acceptor shows as charged across the gap. Nor is one in which the host breaks down at an extreme charge, by joining its anions with more holes than the parts bring or by further atoms leaving their sites, though most that have a milder charge's shape do count, as do most pairs with v_O at +2. Such states weren't searched in full. A state's energy is its cell's less the perfect cell's, with its electrons exchanged at the valence band's top and no reservoir for its atoms. Its nearest atoms are in Å from its middle. An atom's moment is the spin in its share of the cell, which can be a neighbour's dangling bond's. A small v is a vacancy.", "notes_with_values_in_HSE06_unless_they_name_another_method": ["Some of these results are doubtful; see the notes after them."], "band_gap_eV": {"HSE06": 2.84, "PBE0": 3.55, "r2SCAN": 1.77}, "binding_energies": {"at_fixed_charge": [{"reaction": "N_O(+4) + H_i(+1) → N_O–H_i(+5)", "binding_eV": {"HSE06": -1.05, "PBE0": -1.05}}, {"reaction": "N_O(+1) + H_i(+1) → N_O–H_i(+2)", "binding_eV": {"HSE06": 0.26, "PBE0": 0.26, "r2SCAN": -0.08}}, {"reaction": "N_O(0) + H_i(+1) → N_O–H_i(+1)", "binding_eV": {"HSE06": 0.08, "PBE0": 0.07, "r2SCAN": 0.08, "r2SCAN_in_the_large_cell": 0.09}}, {"reaction": "N_O(-1) + H_i(+1) → N_O–H_i(0)", "binding_eV": {"HSE06": 1.94, "PBE0": 1.94, "r2SCAN": 1.97, "r2SCAN_in_the_large_cell": 1.98}}], "by_fermi_level_in_HSE06": [{"fermi_level": "the valence band's top", "reaction": "N_O(+5) + H_i(+1) + e⁻ → N_O–H_i(+5)", "binding_eV": {"HSE06": -1.37}}, {"fermi_level": "mid-gap", "reaction": "N_O(0) + H_i(+1) + e⁻ → N_O–H_i(0)", "binding_eV": {"HSE06": 0.88}}, {"fermi_level": "the conduction band's bottom", "reaction": "N_O(-1) + H_i(+1) → N_O–H_i(0)", "binding_eV": {"HSE06": 1.94}}], "between_neutral_defects_in_HSE06": {"binding_eV": {"HSE06": 2.3}, "with_their_carriers_in_the_crystal": ["H_i(+1)"]}}, "stable_charges_in_HSE06": [5, 2, 1, 0], "charge_transition_levels": [{"transition": "(+5/+2)", "above_valence_band_eV": {"HSE06": 0.49, "PBE0": 0.88}, "below_conduction_band_in_HSE06_eV": 2.35}, {"transition": "(+2/+1)", "above_valence_band_eV": {"HSE06": 0.5, "PBE0": 0.88, "r2SCAN": -0.58, "r2SCAN_in_the_large_cell": -0.55}, "below_conduction_band_in_HSE06_eV": 2.34}, {"transition": "(+1/0)", "above_valence_band_eV": {"HSE06": 0.62, "PBE0": 1.01, "r2SCAN": -0.24, "r2SCAN_in_the_large_cell": -0.25}, "below_conduction_band_in_HSE06_eV": 2.22}], "levels_of_metastable_charges_between": [{"transition": "(+5/+4)", "above_valence_band_eV": {"HSE06": 0.76}, "below_conduction_band_in_HSE06_eV": 2.08}, {"transition": "(+4/+3)", "above_valence_band_eV": {"HSE06": 0.48}, "below_conduction_band_in_HSE06_eV": 2.36}, {"transition": "(+3/+2)", "above_valence_band_eV": {"HSE06": 0.24, "r2SCAN": -0.61}, "below_conduction_band_in_HSE06_eV": 2.6}], "parts_alone": {"N_O": {"stable_charges_in_HSE06": [5, 4, 0, -1], "charge_transition_levels": [{"transition": "(+5/+4)", "above_valence_band_eV": {"HSE06": 0.32, "PBE0": 0.7, "r2SCAN": -0.57, "r2SCAN_in_the_large_cell": -0.71}, "below_conduction_band_in_HSE06_eV": 2.53}, {"transition": "(+4/0)", "above_valence_band_eV": {"HSE06": 0.78, "PBE0": 1.16, "r2SCAN": -0.21, "r2SCAN_in_the_large_cell": -0.22}, "below_conduction_band_in_HSE06_eV": 2.07}, {"transition": "(0/-1)", "above_valence_band_eV": {"HSE06": 2.48, "PBE0": 2.88, "r2SCAN": 1.65, "r2SCAN_in_the_large_cell": 1.64}, "below_conduction_band_in_HSE06_eV": 0.36}], "levels_of_metastable_charges_between": [{"transition": "(+4/+3)", "above_valence_band_eV": {"HSE06": 1.03, "PBE0": 1.41, "r2SCAN": -0.06, "r2SCAN_in_the_large_cell": -0.11}, "below_conduction_band_in_HSE06_eV": 1.81}, {"transition": "(+3/+2)", "above_valence_band_eV": {"HSE06": 0.74, "PBE0": 1.13, "r2SCAN": -0.14, "r2SCAN_in_the_large_cell": -0.16}, "below_conduction_band_in_HSE06_eV": 2.1}, {"transition": "(+2/+1)", "above_valence_band_eV": {"HSE06": 1.02, "PBE0": 1.4, "r2SCAN": -0.22}, "below_conduction_band_in_HSE06_eV": 1.82}, {"transition": "(+1/0)", "above_valence_band_eV": {"HSE06": 0.32, "PBE0": 0.7, "r2SCAN": -0.42}, "below_conduction_band_in_HSE06_eV": 2.53}]}, "H_i": {"stable_charges_in_HSE06": [1], "charge_transition_levels": []}}, "states": [{"method": "HSE06", "charge": 6, "stable_for_fermi_levels_eV": null, "net_spin_μB": 0, "structure": "One N lies between the sites, with 2 O at 1.24 Å and 1 Sn at 2.47 Å. One H lies between the sites, with 1 O at 0.98 Å. A 3-fold site of O is empty, 1.46 Å from the N and 2.41 Å from the H. Those two atoms are 3.87 Å apart. Of the host's other atoms, these have drawn apart: Sn–O from 2.07 to 2.75 Å.", "energy_eV": {"HSE06": 164.977}, "of_which_Kumagai_Oba_correction_eV": 5.301}, {"method": "HSE06", "charge": 5, "stable_for_fermi_levels_eV": [0.0, 0.49], "net_spin_μB": 1, "structure": "One N lies between the sites, with 2 O at 1.34 to 1.36 Å and 1 Sn at 2.42 Å. One H lies between the sites, with 1 O at 0.98 Å. A 3-fold site of O is empty, 1.91 Å from the N and 4.00 Å from the H. Those two atoms are 2.66 Å apart. Its largest moments, in μB, are 0.63 on N, 0.17 on O and 0.10 on O.", "energy_eV": {"HSE06": 164.763}, "of_which_Kumagai_Oba_correction_eV": 3.764, "nearest_atoms": ["N -0.46 -0.06 -0.62", "H -0.81 0.57 1.93", "O -1.55 1.21 1.88", "O -1.29 0.92 -1.02", "O -1.18 -0.84 0.23", "O -1.09 -1.02 3.42", "O 1.18 -0.41 1.85", "Sn 2.34 0.56 0.44", "Sn 2.32 0.58 -3.06", "Sn -0.25 -2.32 -1.47", "Sn -0.15 2.94 1.90", "Sn -2.66 0.36 3.58", "O 3.01 1.28 -1.31", "O 0.69 1.89 3.46", "O 0.82 1.95 0.33", "O -1.11 -1.12 -2.90", "Sn -2.97 0.36 0.34", "O 0.77 -2.71 0.19", "Sn -0.08 -2.06 1.94", "O 3.55 -1.03 -2.86", "O 0.72 1.81 -2.84", "O 3.56 -1.04 0.28", "O 0.88 -2.82 -2.98"], "next_state_found": {"method": "HSE06", "higher_by_eV": {"HSE06": 0.08}, "net_spin_μB": 1, "structure": "One N lies between the sites, with 2 O at 1.34 Å and 1 Sn at 2.31 Å. One H lies between the sites, with 1 O at 0.98 Å. A 3-fold site of O is empty, 1.40 Å from the N and 2.42 Å from the H. Those two atoms are 3.82 Å apart. Its largest moments, in μB, are 0.62 on N, 0.16 on O and 0.14 on O."}}, {"method": "HSE06", "charge": 4, "stable_for_fermi_levels_eV": null, "net_spin_μB": 0, "structure": "One N lies between the sites, with 1 H at 1.03 Å, 2 O at 1.41 to 1.43 Å and 1 Sn at 2.36 Å. One H lies between the sites, with 1 N at 1.03 Å and 5 O at 1.91 to 2.17 Å. A 3-fold site of O is empty, 1.41 Å from the N and 1.63 Å from the H. Those two atoms are 1.03 Å apart.", "energy_eV": {"HSE06": 165.519}, "of_which_Kumagai_Oba_correction_eV": 2.49}, {"method": "HSE06", "charge": 3, "stable_for_fermi_levels_eV": null, "net_spin_μB": 1, "structure": "One N lies between the sites, with 1 H at 1.03 Å, 1 O at 1.33 Å and 1 Sn at 2.15 Å. One H lies between the sites, with 1 N at 1.03 Å and 2 O at 1.68 to 1.88 Å. A 3-fold site of O is empty, 1.43 Å from the N and 1.83 Å from the H. Those two atoms are 1.03 Å apart. Its largest moments, in μB, are 0.49 on N and 0.32 on O.", "energy_eV": {"HSE06": 165.997}, "of_which_Kumagai_Oba_correction_eV": 1.455}, {"method": "HSE06", "charge": 2, "stable_for_fermi_levels_eV": [0.49, 0.5], "net_spin_μB": 0, "structure": "One N lies between the sites, with 1 H at 1.02 Å, 1 O at 1.49 Å and 2 Sn at 2.07 to 2.26 Å. One H lies between the sites, with 1 N at 1.02 Å and 2 O at 1.87 to 1.94 Å. A 3-fold site of O is empty, 1.16 Å from the N and 1.56 Å from the H. Those two atoms are 1.02 Å apart.", "energy_eV": {"HSE06": 166.235}, "of_which_Kumagai_Oba_correction_eV": 0.662, "nearest_atoms": ["N -0.16 0.23 0.43", "H -0.60 -0.49 -0.16", "O -1.30 0.53 1.34", "O -2.10 -1.60 -0.28", "Sn -0.68 2.06 -0.39", "Sn 1.64 -0.68 1.43", "Sn 1.84 -0.81 -2.03", "O -1.60 0.86 -1.87", "O 0.23 -2.05 -1.82", "O 0.27 -2.21 1.35", "O 2.50 -1.49 -0.26", "Sn -0.67 -3.13 -0.25", "O 0.17 2.73 1.34", "O 0.81 0.30 3.02", "O 3.04 0.81 1.31", "O 3.06 0.80 -1.86"], "next_state_found": {"method": "HSE06", "higher_by_eV": {"HSE06": 0.45}, "net_spin_μB": 0, "structure": "One O lies between the sites, with 1 N at 1.45 Å, 1 H at 1.94 Å, 2 Sn at 2.03 to 2.32 Å and 2 O at 2.60 to 2.64 Å. One N lies 0.65 Å from a 3-fold site of O, with 1 H at 1.02 Å, 1 O at 1.45 Å and 2 Sn at 2.19 to 2.23 Å. One H lies between the sites, with 1 N at 1.02 Å and 4 O at 1.94 to 2.17 Å. A 3-fold site of O is empty, 1.18 Å from the O, 2.63 Å from the N and 2.99 Å from the H."}}, {"method": "HSE06", "charge": 1, "stable_for_fermi_levels_eV": [0.5, 0.62], "net_spin_μB": 1, "structure": "One H lies between the sites, with 1 O at 0.98 Å. One N lies on a 3-fold site of O, with 3 Sn at 2.10 to 2.13 Å and 1 O at 2.72 Å. Those two atoms are 3.05 Å apart. Its largest moments, in μB, are 0.93 on N.", "energy_eV": {"HSE06": 166.737}, "of_which_Kumagai_Oba_correction_eV": 0.188, "nearest_atoms": ["H 0.55 -1.42 0.00", "N -0.55 1.42 0.00", "O 1.18 -0.67 0.00", "Sn 0.32 0.53 1.68", "Sn 0.32 0.53 -1.69", "O -0.49 -3.26 0.00", "Sn -2.07 2.92 0.00", "O -1.09 -0.97 1.58", "O -1.09 -0.97 -1.58", "Sn 2.90 -1.99 0.00", "O 1.86 -2.83 1.58", "O 1.86 -2.83 -1.58", "Sn -2.08 -1.91 0.00"], "next_state_found": {"method": "HSE06", "higher_by_eV": {"HSE06": 0.05}, "net_spin_μB": 1, "structure": "One N lies on a 3-fold site of O, with 3 Sn at 2.09 to 2.14 Å and 1 O at 2.68 Å. One H lies between the sites, with 1 O at 0.98 Å. Those two atoms are 3.92 Å apart. Its largest moments, in μB, are 0.94 on N."}}, {"method": "HSE06", "charge": 0, "stable_for_fermi_levels_eV": [0.62, 2.84], "net_spin_μB": 0, "structure": "One H lies between the sites, with 1 N at 1.02 Å, 5 O at 2.18 to 2.56 Å and 3 Sn at 2.37 to 2.48 Å. One N lies on a 3-fold site of O, with 1 H at 1.02 Å, 3 Sn at 2.10 to 2.11 Å and 1 O at 2.68 Å. Those two atoms are 1.02 Å apart.", "energy_eV": {"HSE06": 167.355}, "of_which_Kumagai_Oba_correction_eV": 0, "nearest_atoms": ["H -0.33 0.39 0.00", "N 0.33 -0.39 0.00", "Sn 1.98 0.91 0.00", "Sn -0.49 -1.49 -1.61", "Sn -0.49 -1.49 1.61", "O -1.37 2.30 0.00", "O -1.98 -0.03 1.60", "O -1.98 -0.03 -1.60", "O 1.02 1.86 1.61", "O 1.02 1.86 -1.61", "Sn -2.92 0.91 0.00", "O -1.40 -2.43 0.00"], "next_state_found": {"method": "HSE06", "higher_by_eV": {"HSE06": 1.34}, "net_spin_μB": 0, "structure": "One H lies between the sites, with 1 O at 0.98 Å. One N lies on a 3-fold site of O, with 3 Sn at 2.00 to 2.02 Å. Those two atoms are 3.04 Å apart."}}], "search": {"charges_tried": [-2, -1, 0, 1, 2, 3, 4, 5, 6, 7, 8], "r2SCAN_relaxations_in_the_small_cell": 724, "r2SCAN_relaxations_in_the_main_cell": 69, "HSE06_relaxations": 39}, "host_crystal": {"lattice": "relaxed in r²SCAN", "primitive_cell_Å": ["0.0000 0.0000 3.2003", "4.7600 0.0000 0.0000", "0.0000 4.7600 0.0000"], "atoms_Å": ["Sn 0.0000 0.0000 0.0000", "Sn 2.3800 2.3800 1.6002", "O 1.4560 1.4560 0.0000", "O 3.3040 3.3040 0.0000", "O 0.9240 3.8361 1.6002", "O 3.8361 0.9240 1.6002"], "static_permittivity_in_r2SCAN_xx_yy_zz": [11.9, 11.9, 9.6], "supercells": {"small": {"atoms": 72, "nearest_image_Å": 9.6}, "main": {"atoms": 120, "nearest_image_Å": 12.4, "matrix": [[-2, 2, -1], [2, -1, -2], [-2, -2, 1]], "k_point": [0.188, -0.23, 0.25]}, "large": {"atoms": 288, "nearest_image_Å": 16.5}}}, "notes_on_the_results": {"notes_with_values_in_HSE06_unless_they_name_another_method": ["N_O–H_i(+5) has a charge correction of 3.8 eV, so its energy is less sure.", "N_O–H_i(+5) fits a point charge poorly, so its correction may be off by 0.2 eV, by a rough estimate.", "N_O–H_i(+4) has a state in which atoms of the host have joined or left their sites, which isn't counted, whether the host or a guest holds the further holes. It would lie under the less positive charges for a Fermi level below 0.55 eV.", "N_O–H_i(+5) has a state in which atoms of the host have joined or left their sites, which isn't counted, whether the host or a guest holds the further holes. It would lie under the less positive charges for a Fermi level below 0.66 eV. The state that is given lies 0.72 eV above it.", "N_O–H_i(+6) has a state in which atoms of the host have joined or left their sites, which isn't counted, whether the host or a guest holds the further holes. It would lie under the less positive charges for a Fermi level below 0.67 eV.", "N_O(+5) is metastable: in r²SCAN the same atoms are 0.75 eV lower as another defect, which isn't counted and wasn't itself searched. There: One Sn lies between the sites, with 4 O at 1.92 to 2.03 Å and 1 N at 2.33 Å. One N lies 0.76 Å from a 6-fold site of Sn, with 2 O at 1.25 Å and 1 Sn at 2.33 Å. A 3-fold site of O is empty, 3.31 Å from the Sn and 2.03 Å from the N. Those two atoms are 2.33 Å apart.", "N_O(+5) has a charge correction of 3.8 eV, so its energy is less sure.", "N_O(+5) fits a point charge poorly, so its correction may be off by 0.2 eV, by a rough estimate.", "N_O(+4) fits a point charge poorly, so its correction may be off by 0.2 eV, by a rough estimate.", "N_O(+4) has a state in which atoms of the host have joined or left their sites, which isn't counted, whether the host or a guest holds the further holes. It would lie under the less positive charges for a Fermi level below 0.94 eV. The state that is given lies 0.65 eV above it.", "N_O(+5) has a state in which atoms of the host have joined or left their sites, which isn't counted, whether the host or a guest holds the further holes. It would lie under the less positive charges for a Fermi level below 0.92 eV. The state that is given lies 1.19 eV above it."]}, "run_times": ["search of many r²SCAN relaxations, four at a time, in the small cell, 14 runs (72 to 73 atoms): 672 to 2,637 s each on 16 vCPUs (AMD EPYC, Intel Xeon).", "r²SCAN relaxation, in the main cell, 70 runs: 39 to 234 s each on 8 vCPUs (AMD EPYC).", "HSE06 band edges, in the primitive cell (6 atoms): 9 s on 32 vCPUs (AMD EPYC).", "r²SCAN band edges, in the primitive cell, 2 runs (6 atoms): 8 s each on 32 vCPUs (AMD EPYC).", "HSE06 relaxation, in the main cell, 40 runs: 6 to 19 s each on one H100.", "r²SCAN relaxation, in the large cell, 5 runs: 4 to 12 s each on one H100.", "PBE0 relaxation, in the main cell, 5 runs: 5 to 7 s each on one H100.", "PBE0 band edges, in the primitive cell (6 atoms): 8 s on 32 vCPUs (AMD EPYC)."]}